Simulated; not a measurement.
{"series": "recombinative desorption, as the site changes (reaction: H* + H* → H₂(g); crystal: Si₀.₇₅Ge₀.₂₅; face: (001)-2×1; cover of the other sites: none; site's atoms: Si and Ge; strain: that of growth on Si)", "what_changes": "the site", "about": "These values are gathered from the members' own records, and the series may have further members that aren't given here. A pair of members is compared in the methods that have both. The methods disagree on it if two put it in opposite orders, each by more than any stated margin, and it's otherwise too close to tell if one is within that margin. Signs are counted likewise. A percentage is null where the mean size is within the margin. Agreement between methods doesn't show that they're right.", "quantities": [{"quantity": "the barrier from the lowest earlier minimum on the surface to the saddle, in eV", "methods_and_checks": ["Plane-wave PAW DFT on slabs in the DFT code, with no zero-point terms. A learned potential proposed the structures, r²SCAN+rVV10 converged them, and any other method is a single point on those. This sort of step missed our check against measurements. Against 6 measured barriers to the desorption of H₂ from Si, Ge and diamond, and of HCl and HBr from Ge, with zero-point terms added and the lowest of our mechanisms for each, r²SCAN+rVV10 was off by 0.33 eV on average (15% of their mean size), and too high in 4. On the same structures the error was 0.34 eV (15%) in HSE06-D3(BJ), 0.43 eV (19%) in rev-vdW-DF2, 0.49 eV (21%) in RPBE. Of 8 differences over 0.3 eV between those cases, r²SCAN+rVV10 had the right sign in 8, and was off by 0.63 eV (39%) on average. Most of the references rest on desorption peaks with an assumed prefactor, and are uncertain by about 15%. The largest misses, on diamond, are each for one mechanism. RPBE has no dispersion term, so can put a state that dispersion binds, as it does a large adsorbed molecule, far too high. The methods' agreement is therefore also counted without it."], "members": [{"member": "at neighbouring atoms of two dimers in one row (Si–H and Ge–H)", "r²SCAN+rVV10": 1.66, "HSE06-D3(BJ)": 1.68, "rev-vdW-DF2": 1.43, "RPBE": 1.45}, {"member": "at the two atoms of one dimer (Si–H and Ge–H)", "note": "Its own record lists a doubt.", "r²SCAN+rVV10": 2.02, "HSE06-D3(BJ)": 2.01, "rev-vdW-DF2": 1.8, "RPBE": 1.81}], "agreement": {"margin": 0.03, "all methods but RPBE": {"on_each_member's_sign": {"agree": 2, "disagree": 0}, "on_each_pair's_order": {"agree": 1, "disagree": 0}}, "all methods": {"on_each_member's_sign": {"agree": 2, "disagree": 0}, "on_each_pair's_order": {"agree": 1, "disagree": 0}}, "HSE06-D3(BJ) against r²SCAN+rVV10": {"on_each_member's_sign": {"agree": 2, "disagree": 0}, "on_each_pair's_order": {"agree": 1, "disagree": 0}, "mean_difference": 0.005, "mean_absolute_difference_as_percent_of_the_mean_size": 0.8, "mean_absolute_difference_in_changes_between_members_as_percent_of_their_mean_size": 8.3}, "rev-vdW-DF2 against r²SCAN+rVV10": {"on_each_member's_sign": {"agree": 2, "disagree": 0}, "on_each_pair's_order": {"agree": 1, "disagree": 0}, "mean_difference": -0.225, "mean_absolute_difference_as_percent_of_the_mean_size": 12.2, "mean_absolute_difference_in_changes_between_members_as_percent_of_their_mean_size": 2.8}, "RPBE against r²SCAN+rVV10": {"on_each_member's_sign": {"agree": 2, "disagree": 0}, "on_each_pair's_order": {"agree": 1, "disagree": 0}, "mean_difference": -0.21, "mean_absolute_difference_as_percent_of_the_mean_size": 11.4, "mean_absolute_difference_in_changes_between_members_as_percent_of_their_mean_size": 0.0}}}, {"quantity": "the largest rise on the whole way from the reactants to the products, any desorption included, in eV", "methods_and_checks": ["Plane-wave PAW DFT on slabs in the DFT code, with no zero-point terms. A learned potential proposed the structures, r²SCAN+rVV10 converged them, and any other method is a single point on those. This sort of step missed our check against measurements. Against 6 measured barriers to the desorption of H₂ from Si, Ge and diamond, and of HCl and HBr from Ge, with zero-point terms added and the lowest of our mechanisms for each, r²SCAN+rVV10 was off by 0.33 eV on average (15% of their mean size), and too high in 4. On the same structures the error was 0.34 eV (15%) in HSE06-D3(BJ), 0.43 eV (19%) in rev-vdW-DF2, 0.49 eV (21%) in RPBE. Of 8 differences over 0.3 eV between those cases, r²SCAN+rVV10 had the right sign in 8, and was off by 0.63 eV (39%) on average. Most of the references rest on desorption peaks with an assumed prefactor, and are uncertain by about 15%. The largest misses, on diamond, are each for one mechanism. RPBE has no dispersion term, so can put a state that dispersion binds, as it does a large adsorbed molecule, far too high. The methods' agreement is therefore also counted without it."], "members": [{"member": "at neighbouring atoms of two dimers in one row (Si–H and Ge–H)", "r²SCAN+rVV10": 1.66, "HSE06-D3(BJ)": 1.68, "rev-vdW-DF2": 1.43, "RPBE": 1.45}, {"member": "at the two atoms of one dimer (Si–H and Ge–H)", "note": "Its own record lists a doubt.", "r²SCAN+rVV10": 2.02, "HSE06-D3(BJ)": 2.01, "rev-vdW-DF2": 1.8, "RPBE": 1.81}], "agreement": {"margin": 0.03, "all methods but RPBE": {"on_each_member's_sign": {"agree": 2, "disagree": 0}, "on_each_pair's_order": {"agree": 1, "disagree": 0}}, "all methods": {"on_each_member's_sign": {"agree": 2, "disagree": 0}, "on_each_pair's_order": {"agree": 1, "disagree": 0}}, "HSE06-D3(BJ) against r²SCAN+rVV10": {"on_each_member's_sign": {"agree": 2, "disagree": 0}, "on_each_pair's_order": {"agree": 1, "disagree": 0}, "mean_difference": 0.005, "mean_absolute_difference_as_percent_of_the_mean_size": 0.8, "mean_absolute_difference_in_changes_between_members_as_percent_of_their_mean_size": 8.3}, "rev-vdW-DF2 against r²SCAN+rVV10": {"on_each_member's_sign": {"agree": 2, "disagree": 0}, "on_each_pair's_order": {"agree": 1, "disagree": 0}, "mean_difference": -0.225, "mean_absolute_difference_as_percent_of_the_mean_size": 12.2, "mean_absolute_difference_in_changes_between_members_as_percent_of_their_mean_size": 2.8}, "RPBE against r²SCAN+rVV10": {"on_each_member's_sign": {"agree": 2, "disagree": 0}, "on_each_pair's_order": {"agree": 1, "disagree": 0}, "mean_difference": -0.21, "mean_absolute_difference_as_percent_of_the_mean_size": 11.4, "mean_absolute_difference_in_changes_between_members_as_percent_of_their_mean_size": 0.0}}}, {"quantity": "the reaction energy, in eV", "methods_and_checks": ["Plane-wave PAW DFT on slabs in the DFT code, with no zero-point terms. A learned potential proposed the structures, r²SCAN+rVV10 converged them, and any other method is a single point on those. This sort of step missed our check against measurements. Against 6 measured barriers to the desorption of H₂ from Si, Ge and diamond, and of HCl and HBr from Ge, with zero-point terms added and the lowest of our mechanisms for each, r²SCAN+rVV10 was off by 0.33 eV on average (15% of their mean size), and too high in 4. On the same structures the error was 0.34 eV (15%) in HSE06-D3(BJ), 0.43 eV (19%) in rev-vdW-DF2, 0.49 eV (21%) in RPBE. Of 8 differences over 0.3 eV between those cases, r²SCAN+rVV10 had the right sign in 8, and was off by 0.63 eV (39%) on average. Most of the references rest on desorption peaks with an assumed prefactor, and are uncertain by about 15%. The largest misses, on diamond, are each for one mechanism. RPBE has no dispersion term, so can put a state that dispersion binds, as it does a large adsorbed molecule, far too high. The methods' agreement is therefore also counted without it."], "members": [{"member": "at neighbouring atoms of two dimers in one row (Si–H and Ge–H)", "r²SCAN+rVV10": 1.31, "HSE06-D3(BJ)": 1.24, "rev-vdW-DF2": 0.99, "RPBE": 0.82}, {"member": "at the two atoms of one dimer (Si–H and Ge–H)", "note": "Its own record lists a doubt.", "r²SCAN+rVV10": 1.59, "HSE06-D3(BJ)": 1.55, "rev-vdW-DF2": 1.25, "RPBE": 1.1}], "agreement": {"margin": 0.03, "all methods but RPBE": {"on_each_member's_sign": {"agree": 2, "disagree": 0}, "on_each_pair's_order": {"agree": 1, "disagree": 0}}, "all methods": {"on_each_member's_sign": {"agree": 2, "disagree": 0}, "on_each_pair's_order": {"agree": 1, "disagree": 0}}, "HSE06-D3(BJ) against r²SCAN+rVV10": {"on_each_member's_sign": {"agree": 2, "disagree": 0}, "on_each_pair's_order": {"agree": 1, "disagree": 0}, "mean_difference": -0.055, "mean_absolute_difference_as_percent_of_the_mean_size": 3.8, "mean_absolute_difference_in_changes_between_members_as_percent_of_their_mean_size": 10.7}, "rev-vdW-DF2 against r²SCAN+rVV10": {"on_each_member's_sign": {"agree": 2, "disagree": 0}, "on_each_pair's_order": {"agree": 1, "disagree": 0}, "mean_difference": -0.33, "mean_absolute_difference_as_percent_of_the_mean_size": 22.8, "mean_absolute_difference_in_changes_between_members_as_percent_of_their_mean_size": 7.1}, "RPBE against r²SCAN+rVV10": {"on_each_member's_sign": {"agree": 2, "disagree": 0}, "on_each_pair's_order": {"agree": 1, "disagree": 0}, "mean_difference": -0.49, "mean_absolute_difference_as_percent_of_the_mean_size": 33.8, "mean_absolute_difference_in_changes_between_members_as_percent_of_their_mean_size": 0.0}}}]}